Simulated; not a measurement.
{"formula": "Zr4Ni3Pd", "space_group": "Pmm2", "property": "relaxed structure and formation energy", "method": {"name": "r²SCAN", "program": "dft", "known_error": "On alloys and other crystals with few anions or none in our tests, it missed measured formation enthalpies by 0.05 eV per atom and volumes by 1.5% on average. Its competing phases and elements may have used any of our builds. Put on one zero, their energies agreed within 0.13 meV per atom in nine of ten, but about one magnetic run in fifty ended in another state."}, "notes": ["A learned potential took the relaxation's first steps, and DFT finished it. No distortion of lower symmetry was looked for, except any that an order of spins or orbitals brings, so the crystal may be unstable against one.", "The hull is built from a list of measured and predicted phases of these elements, in the same method. Most of those were relaxed by a learned potential and then loosely by DFT, which in a few left the potential's cell as it was.", "In our tests the cohesive energies of 22 transition metals missed by 0.4 eV per atom on average, and a compound carries its elements' errors in proportion.", "The states at the Fermi level are averaged over about 0.1 eV.", "A label such as Zr1 counts that element's sites, in the structure's order.", "The formation energy is relative to ω-Zr (lower in r²SCAN than its usual form), ferromagnetic fcc Ni and fcc Pd (ferromagnetic in r²SCAN, unlike the real metal; the moments lower that metal by about 10 meV per Pd atom).", "Our list of phases has no other structure of this formula, so none was compared."], "structure": {"cell": {"a": 3.298, "b": 4.128, "c": 10.112}, "sites": [["Zr", "1a", 0, 0, 0], ["Zr", "1b", 0, 0.5, 0.2909], ["Zr", "1c", 0.5, 0, 0.5057], ["Zr", "1d", 0.5, 0.5, 0.7736], ["Ni", "1a", 0, 0, 0.725], ["Ni", "1b", 0, 0.5, 0.561], ["Ni", "1c", 0.5, 0, 0.2353], ["Pd", "1d", 0.5, 0.5, 0.0604]], "relaxed_in": "r²SCAN", "before_relaxation": {"source": "a calculated one from the Alexandria database", "space_group": "Pmm2", "cell": {"a": 3.346, "b": 4.171, "c": 10.075}, "sites": [["Zr", "1a", 0, 0, 0], ["Zr", "1b", 0, 0.5, 0.2939], ["Zr", "1c", 0.5, 0, 0.5065], ["Zr", "1d", 0.5, 0.5, 0.7764], ["Ni", "1a", 0, 0, 0.7261], ["Ni", "1b", 0, 0.5, 0.5636], ["Ni", "1c", 0.5, 0, 0.2365], ["Pd", "1d", 0.5, 0.5, 0.0626]]}}, "values": {"formation_energy_eV_per_atom": -0.495, "energy_above_hull_meV_per_atom": 17, "cohesive_energy_eV_per_atom": 5.6, "band_gap_eV": 0.0, "states_at_fermi_level_per_eV_per_atom": 0.51, "unenhanced_sommerfeld_coefficient_mJ_per_K2_per_mol_of_atoms": 1.21, "density_g_per_cm3": 7.81, "volume_Å3_per_atom": 17.21, "magnetic_order": "none", "dimensions_of_bonding": 3, "is_polar": true, "nearest_neighbours_Å": {"Ni–Ni": 2.65, "Zr–Ni": 2.69, "Zr–Pd": 2.71}, "neighbours": {"Zr1": "4 Pd at 2.71 Å, 3 Ni (1 at 2.78 and 2 at 2.89 Å) and 8 Zr (2 at 3.30, 4 at 3.50 and 2 at 3.59 Å)", "Zr2": "5 Ni (4 at 2.70 and 1 at 2.73 Å), 2 Pd at 2.86 Å and 6 Zr (2 at 3.30 and 4 at 3.42 Å)", "Zr3": "7 Ni (4 at 2.70, 1 at 2.73 and 2 at 2.76 Å) and 8 Zr (2 at 3.30, 2 at 3.41 and 4 at 3.42 Å)", "Zr4": "6 Ni (4 at 2.69 and 2 at 2.71 Å), 1 Pd at 2.90 Å and 8 Zr (2 at 3.30, 2 at 3.41 and 4 at 3.50 Å)", "Ni1 and Ni2": "2 Ni at 2.65 Å and 7 Zr at 2.69 to 2.78 Å", "Ni3": "7 Zr (4 at 2.70, 1 at 2.73 and 2 at 2.89 Å) and 2 Pd at 2.72 Å", "Pd": "7 Zr (4 at 2.71, 2 at 2.86 and 1 at 2.90 Å) and 2 Ni at 2.72 Å"}, "shortest_distances_of_other_pairs_Å": {"Pd–Pd": 3.3}, "lowest_mixture_of_other_formulas": [{"formula": "ZrNi", "space_group": "Cmcm", "share_of_atoms": 0.75, "formation_energy_eV_per_atom": -0.456, "structure_is_from": "the Materials Project"}, {"formula": "ZrPd", "space_group": "Cmcm", "share_of_atoms": 0.25, "formation_energy_eV_per_atom": -0.68, "structure_is_from": "the Materials Project"}], "energy_above_that_mixture_meV_per_atom": 17}, "notes_on_the_results": {"notes": ["No lower state came from starting with parallel or opposed spins."]}, "run_times": {"relaxation_and_ground_state": ["The learned potential PET-OMat, first guess at the structure, which DFT may not use (8 atoms): 6 s on 4 vCPUs (Intel Xeon).", "r²SCAN single point, 13 runs (8 atoms): from 12 s (252 k-points, light settings) to 52 s (640 k-points) on 4 vCPUs, summing to 6.5 min.", "r²SCAN single point (16 atoms, 126 k-points, spin-polarised, light settings): 23 s on 16 vCPUs (AMD EPYC).", "r²SCAN relaxation (8 atoms, 270 k-points, 6 steps): 15 s on 16 vCPUs (AMD EPYC).", "r²SCAN single point with band energies (8 atoms, 324 k-points, bands at 294 k-points): 14 s on 16 vCPUs (AMD EPYC).", "Together these used 40 vCPU-minutes."]}}